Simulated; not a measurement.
{"step": "MoH* → Mo* + H*", "face": "β-Mo₂N(001)", "about": "Part of a network of reactions for the thermal atomic layer deposition of Mo2N on itself. The slab was cut from the crystal at rev-vdW-DF2's lattice (a = 4.244, c = 7.987 Å), and is 10.3 Å thick, with its lowest 67% of atoms held and Mo and N outermost. In rev-vdW-DF2 it had the lowest surface energy of 12 endings with the film's own formula, of 8 low-index faces that aren't polar, each in its smallest cell. In rev-vdW-DF2's tests of this slab with Cl, CO and an adatom, a finer k-mesh than the energies' moved an energy of adsorption by up to 0.03 eV (1.3%), a wider cell (where the site was the same) by 0.01 eV (0.4%), and more held layers by 0.01 eV (0.6%), where the percentages are of those energies' mean size. In rev-vdW-DF2 3.5% of the bulk crystal's phonon modes are imaginary, down to 125i cm⁻¹, so it may distort, though this slab didn't. By that functional's static energies this ending would take up more N wherever the film is stable, so a lone fragment here binds to a face that would probably be partly covered. Vibrations are taken on a rigid slab, so by the reduced mass the stretch of a bond to one of its N, other than H's, can be a quarter or more too low. The film is taken to be this form of the crystal, though it may grow in another, or be amorphous.", "method": "Plane-wave PAW DFT in our DFT code. rev-vdW-DF2 made the structures and vibrations, from starts that learned potentials proposed, and r²SCAN+rVV10, optB88-vdW and RPBE are single points on those structures. optB88-vdW is close kin to rev-vdW-DF2, so their agreement shows little, and RPBE has no dispersion, so it binds large fragments too weakly. A star marks what is adsorbed. Each fragment is alone in its cell on a clean face, where a film that grows is crowded and rough. Energies are electronic, with no zero-point energy unless they say so. The slab is Mo72N36, with its lowest 72 atoms held, in a cell of 1.08 nm² by 25 Å, with a dipole correction. Its k-mesh is 2×2 shifted for structures and 3×3 shifted for energies, which are extrapolated from a Gaussian smearing of 0.2 eV. Each energy had a search for lower electronic states. rev-vdW-DF2's also tested for a magnet, and the other methods have spin only where it found one. Wavenumbers are with the slab held still, so by the reduced mass the stretch of a bond to one of its atoms is too low, by up to about half where that atom is much the lighter. Reactants and products are each at their lowest found, and apart, from runs that aren't among those timed here. Atoms count as bonded within 1.22 times the sum of their covalent radii plus 0.1 Å, and hollows of different stacking aren't told apart.", "search": "The learned potential PET-MAD began 18 scans and 40 guesses with the bonds half made, and refined the lowest, which it also tried at 24 other places. Another learned potential climbed from 32 copies of the lowest tops. DFT tried 2 of the lowest paths, and a lower one may exist. Moves between sites and conformers are taken to be faster than the step. One calculator jumped between all these structures, which is the likely cause of any warning on its trajectory's energy.", "known_errors": ["Against 15 barriers of small molecules on Ru, Rh, Ir and NiAl, derived from measurements (three are those of functionals that match molecular beams, one of them RPBE), the mean absolute error was 0.41 eV (46% of the mean size) in rev-vdW-DF2, 0.50 (55%) in r²SCAN+rVV10, 0.35 (39%) in optB88-vdW and 0.16 (18%) in RPBE. On average rev-vdW-DF2 put the 7 from the gas 0.56 eV (77%) too low, the 5 splittings on the surface 0.29 eV (31%) too low and the 3 recombinations 0.28 eV (22%) too high. In rev-vdW-DF2, 29 differences between them of over 0.2 eV (0.87 on average) were 58% off, and 86% had the right sign. So rev-vdW-DF2 missed our pass mark (0.2 eV and 25%, with differences under 50% off and 85% right in sign). RPBE met it. Trends between faces are barely tested. No measured case had a halogen, a precursor or a large ligand, or was on Mo or a silicide.", "In all 26 whole reactions that were checked against tabulated enthalpies (of metal halides, carbonyls and RuO₄), all four methods put the way from the gaseous precursor to the film too far uphill, by a mean 1.6 to 1.9 eV a molecule (47% to 57% of the mean size). Their spread doesn't show this error, and how it's shared among the steps is unknown.", "A random 162 steps were searched again on PET-MAD alone, about three times as hard and from another seed. In rev-vdW-DF2 its top was over 0.1 eV lower (about 14% of a typical barrier) in 24, and that much higher in 11. Only 10 of the lower ones were converged saddles that lead to the products, and those were at most 0.5 eV lower.", "As a test of the program alone, VASP made r²SCAN+rVV10 single points on the same structures for 1099 steps of smaller fragments without spin. Its barriers differed from our DFT code's by a mean 0.004 eV (0.6% of their mean size), and by at most 0.03."], "outcome": "The top is a saddle that was converged on DFT's forces, with a negative curvature along its mode. DFT relaxations from its two sides gave the structures before and after it. Those could stop at 0.05 eV/Å, so either may be a shelf and no true minimum.", "top_above_the_reactants_eV": {"rev-vdW-DF2": 0.37, "r²SCAN+rVV10": 0.4, "optB88-vdW": 0.37, "RPBE": 0.41, "range": "0.04 eV, 10% of their mean size (0.03 eV without RPBE)"}, "reaction_energy_eV": {"rev-vdW-DF2": 0.17, "r²SCAN+rVV10": 0.31, "optB88-vdW": 0.23, "RPBE": 0.26, "range": "0.14 eV, 58% of their mean size (0.14 eV without RPBE)", "signs": "agree"}, "rates": {"about": "By transition-state theory, at kT/h over the highest in free energy of the top and the two sides, with no tunnelling, diffusion or count of equivalent paths. Where two fragments meet, a constant is per site, and is to be multiplied by both coverages. The adsorbate's atoms vibrate harmonically on a rigid slab, with imaginary modes and those under 50 cm⁻¹ raised to that, which understates the entropy of what is loosely bound.", "°C": [200, 300, 400], "forward": {"rev-vdW-DF2_zero_point_change_to_the_top_eV": -0.06, "rev-vdW-DF2_prefactor_over_the_top_at_300_°C_per_s": "1.5e+13", "log10_rate_constant_per_s": {"rev-vdW-DF2": [9.8, 10.5, 10.9], "r²SCAN+rVV10": [9.4, 10.1, 10.6], "optB88-vdW": [9.8, 10.4, 10.9], "RPBE": [9.3, 10.1, 10.6], "range": [0.5, 0.4, 0.3], "range_without_RPBE": [0.4, 0.4, 0.3]}}, "backward": {"rev-vdW-DF2_zero_point_change_to_the_top_eV": 0.0, "rev-vdW-DF2_prefactor_over_the_top_at_300_°C_per_s": "7.2e+12", "log10_rate_constant_per_s": {"rev-vdW-DF2": [10.7, 11.1, 11.4], "r²SCAN+rVV10": [11.8, 12.0, 12.2], "optB88-vdW": [11.3, 11.6, 11.8], "RPBE": [11.1, 11.5, 11.7], "range": [1.1, 0.9, 0.8], "range_without_RPBE": [1.1, 0.9, 0.8]}}}, "in_rev-vdW-DF2": {"apart": {"MoH*": "Mo to 5 Mo; H to 1 Mo", "Mo*": "Mo to 5 Mo", "H*": "H to 4 Mo"}, "along_the_path": {"before": {"eV_against_the_top_on_the_structures_mesh": -0.36, "parting_Mo1–H2_Å": 2.05, "bonded": "Mo to 5 Mo; H to 1 Mo"}, "top": {"eV_against_the_top_on_the_structures_mesh": 0.0, "parting_Mo1–H2_Å": 3.22, "bonded": "Mo to 5 Mo; H to 1 Mo"}, "after": {"eV_against_the_top_on_the_structures_mesh": -0.29, "parting_Mo1–H2_Å": 4.09, "bonded": "Mo to 4 Mo; H to 3 Mo"}}, "at_the_top": {"bonds_to_the_slab_Å": {"Mo1–Mo(s)": [2.48, 2.52, 2.53, 2.67, 3.31], "H2–Mo(s)": [1.79]}, "bader_charge_e": -0.41, "bader_charges_e": {"Mo1": -0.03, "H2": -0.38}, "work_function_eV": {"clean": 4.15, "with_it": 3.99}, "d_band_centre_of_the_bonded_atoms_when_clean_eV": -0.33, "largest_move_of_a_slab_atom_Å": 0.17, "wavenumbers_cm-1": "437i 80 108 171 445 1521", "structure_Å": "Mo1 0.00 0.00 1.22; H2 -2.46 -2.08 1.27; Mo(s) 0.02 0.04 -2.10; Mo(s) 1.44 1.43 -0.21; Mo(s) -1.63 -1.56 -0.23; Mo(s) 1.41 -1.51 -0.23; Mo(s) -1.47 1.45 -0.23"}}, "run_times": ["a search for a fragment's poses with the learned potential PET-MAD (110 atoms): 150 s on 16 vCPUs (AMD EPYC).", "a search for a step's saddles with the learned potential PET-MAD (110 atoms): 933 s on 16 vCPUs (Intel Xeon).", "rev-vdW-DF2 search for a saddle and its ends in our DFT code, with the learned potential PET-MAD choosing the steps, 2 runs (110 atoms): 916 to 2,750 s each on 16 vCPUs (AMD EPYC, Intel Xeon).", "rev-vdW-DF2 relaxation of a slab in our DFT code (108 atoms): 56 s on 16 vCPUs (AMD EPYC).", "rev-vdW-DF2 single point on a slab in our DFT code, with a search for lower electronic states, 3 runs (108 to 110 atoms): 35 to 863 s each on 16 vCPUs (AMD EPYC, Intel Xeon).", "r²SCAN+rVV10 single point on a slab in our DFT code, with a search for lower electronic states, 2 runs (108 to 110 atoms): 332 to 603 s each on 16 vCPUs (Intel Xeon).", "optB88-vdW single point on a slab in our DFT code, with a search for lower electronic states, 2 runs (108 to 110 atoms): 150 to 247 s each on 16 vCPUs (Intel Xeon).", "RPBE single point on a slab in our DFT code, with a search for lower electronic states, 2 runs (108 to 110 atoms): 180 to 191 s each on 16 vCPUs (Intel Xeon).", "searches for saddles and their ends with a learned potential, and not DFT (110 atoms): 24 s on one shared H100.", "rev-vdW-DF2 force constants of an adsorbate by finite differences in our DFT code (110 atoms): 358 s on 16 vCPUs (AMD EPYC)."]}